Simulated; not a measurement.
{"formula": "TaNbGe", "space_group": "Fmmm", "property": "Bader charges", "method": {"name": "r²SCAN, with Bader's analysis of the density", "program": "our DFT code", "known_error": "In our tests on over 100 crystals, our DFT code's and VASP's mean charges of an element differed by 0.01 e in the median, and by about 0.3 e at most, in perchlorates, where our DFT code's match a calculation with all the electrons."}, "notes": ["A Bader charge is not an oxidation state: in a salt it's usually smaller, and in an alloy it also counts how the atoms share the space.", "Our own script averages the atoms' charges, and gives any maximum of the density on a bond between two like atoms of a non-metal or metalloid to those atoms.", "Electrons between the atoms, as in an electride, count as an atom's unless the density has a maximum there.", "The values leave out spin–orbit coupling."], "caution": "The crystal's structure or ground state is in some doubt; see the notes after the results.", "values": {"mean_charges_e": {"Ta": 0.59, "Nb": 0.71, "Ge": -1.3}, "mean_basin_volumes_Å3": {"Ta": 17.2, "Nb": 16.1, "Ge": 17.4}}, "structure": {"cell": {"a": 5.277, "b": 8.75, "c": 8.776}, "sites": [["Ta", "8i", 0, 0, 0.16], ["Nb", "8h", 0, 0.3397, 0], ["Ge", "8f", 0.25, 0.25, 0.25]], "relaxed_in": "r²SCAN", "starting_structure": "a calculated one from the Alexandria database"}, "ground_state": {"method": "r²SCAN", "program": "our DFT code", "energy_above_hull_meV_per_atom": 90, "magnetic_order": "none"}, "notes_on_the_results": {"notes": ["The remaining notes are on the crystal's structure and ground state.", "The crystal lies 90 meV per atom above another structure of this formula, one built by analogy with a form of NbPtGe, in space group Pnma."]}, "run_times": {"this_property": ["Our DFT code, r²SCAN single point with Bader charges (6 atoms, 864 k-points): 51 s on 4 vCPUs (Intel Xeon)."]}}